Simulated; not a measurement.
{"formula": "Hg2P2Se6", "space_group": "C2/c", "property": "point defect", "of": {"defect": "Sb on Se's site", "site": ["Se", "8f", 0.1279, 0.1996, 0.6124]}, "method": {"name": "r²SCAN+rVV10 supercell at one k-point, searched from several starting structures in PBEsol, corrected for its size, and set against HSE06's band edges", "program": "VASP 6.6.1, with our DFT code for the band edges and the permittivity, and pydefect 0.10.1 for the correction", "known_error": "Twenty-four acceptors' levels were 0.26 eV from measured ones on average, and mostly too deep; formation energies were 0.5 eV off for Schottky and Frenkel pairs, nearly all in halides, and a like calculation of neutral oxygen vacancies was 0.8 eV off."}, "notes": ["Charges from +3 to −1 were calculated, in a supercell of 60 atoms whose images lie 11.4 Å apart. There, at one mean-value k-point, away from Γ, VASP relaxed 18 defect structures with PBEsol, and then, with r²SCAN+rVV10, the best at each charge that the defect held. A relaxation stops, often at its first step in the second functional, once it is predicted to gain under 4 meV more in the first or 8 meV in the second, and that gain is counted. One that runs out of steps may have up to 50 meV left. The size correction (after Kumagai and Oba) uses a static permittivity taken as 7.7 to 17.9 by axis. In our DFT code's perturbation theory with r²SCAN a polar vibration is too near zero in frequency to fix the permittivity, and that vibration is taken as real and very soft. Of three sites it is on the one that is lowest at a charge of −1, by 0.01 and 0.14 eV in PBEsol. Its other charges were started only there, and on another site its levels may differ.", "Only the nearest neighbours are listed, so longer bonds may be left out.", "The remaining notes are on the crystal's structure and ground state.", "The gap in r²SCAN+rVV10 is typically 20 to 30% too narrow, by our tests."], "values": {"host_band_gap_eV": 1.9, "stable_charges": [3, 1, -1], "further_charges_may_be_stable": true, "transition_levels": [{"charges": "+3/+1", "above_valence_band_eV": 0.46, "below_conduction_band_eV": 1.43}, {"charges": "+1/-1", "above_valence_band_eV": 0.85, "below_conduction_band_eV": 1.05}], "formation_energy_with_fermi_level_at_valence_band_top_eV": {"+3": -0.36, "+2": 0.47, "+1": 0.56, "-1": 2.25}, "formation_energy_with_fermi_level_in_mid_gap_eV": 1.3, "growth_for_these_energies": {"favours_the_defect": "most", "chemical_potentials_from_elements_at_0_K_eV": {"Sb": -0.4, "Se": -0.22}, "in_equilibrium_with": ["elemental P", "solid HgSe from the Materials Project", "solid Sb₂Se₃ from the Materials Project"]}}, "structure": {"cell": {"a": 6.572, "b": 11.445, "c": 13.691, "beta": 98.28}, "sites": [["Hg", "8f", 0.1765, 0.0918, 0.4393], ["P", "8f", 0.206, 0.2339, 0.9168], ["Se", "8f", 0.1188, 0.4186, 0.1227], ["Se", "8f", 0.1279, 0.1996, 0.6124], ["Se", "8f", 0.2142, 0.1096, 0.1583]], "relaxed_in": "r²SCAN+rVV10", "starting_structure": "a measured one from the Crystallography Open Database"}, "ground_state": {"method": "r²SCAN+rVV10", "program": "our DFT code", "energy_above_hull_meV_per_atom": 0, "magnetic_order": "none"}, "notes_on_the_results": {"notes": ["Aligned by the mean electrostatic potential, HSE06's valence-band top lies 0.25 eV below r²SCAN+rVV10's, and its conduction-band bottom 0.24 eV above r²SCAN+rVV10's, whose gap is 1.40 eV with the supercell's settings. These values leave out spin–orbit coupling, which narrows the ground state's gap by 0.04 eV. Unless it is said below, a deep level stays put while those edges move, so its depth changes by that edge's shift.", "The level (+3/+1) takes more than one electron at once (negative U), and there the charge +2 lies 0.37 eV higher. The level (+1/−1) is where those two charges cross, but the charge 0 may be stable between them, since the search for a trapped hole found only one that has at most a quarter of its orbital on any one atom, and whose depth this method can't give. Such a carrier can still be a small polaron that one atom shares with its neighbours. By r²SCAN or r²SCAN+rVV10, with the self-interaction taken out, most that we examined had over two thirds of their orbital on seven atoms. The charge of +1 may not be stable at all, since the state at a charge of 0 may lie lower.", "At a charge of −1, it has 1 P at 2.53 Å and 2 Hg at 2.68 to 2.71 Å, where Se had 1 P at 2.21 Å and 2 Hg at 2.73 to 2.85 Å, and lies 0.3 Å off the site. At a charge of +1, it has 1 Hg at 2.73 Å, 2 Se at 2.77 to 2.85 Å and 1 P at 2.88 Å, where Se had 1 P at 2.21 Å and 1 Hg at 2.85 Å, and lies 1.1 Å off the site, and 2 Hg atoms have moved 1.4 to 1.5 Å off their sites. At a charge of +3, it has 4 Se at 2.67 to 2.93 Å, where Se had 1 P at 2.21 Å (of which 1 P is now 3.50 Å away), and lies 1.6 Å off the site, and one Hg atom has moved 1.0 Å away from the defect's site.", "These further numbers aren't settled. A state at a charge of 0 isn't counted, since a carrier might trap itself more deeply. If it is counted, then by r²SCAN+rVV10's own states, at +3, +2, +1, 0 and −1, the metastable (0/−1) lies 0.79 eV above the valence-band top. At a charge of 0 the search for a trapped hole found one that is bound by 0.80 eV, but only 24% of it lies on its leading atom. The distortion that traps the hole costs 0.26 eV, so that its light would peak at 0.84 eV.", "With the Fermi level less than 0.12 eV above the valence-band top its energy is below zero, so it would form until it had pushed the Fermi level back. The supercell's shape and volume were held, and the strain around this Sb reaches its images, so the formation energies may be too high or too low."]}, "run_times": {"this_property": ["Our DFT code, r²SCAN single point (20 atoms, 24 k-points): 17 s on 4 vCPUs (AMD EPYC).", "Our DFT code, r²SCAN single point (20 atoms, 105 k-points): 13 s on 16 vCPUs (AMD EPYC).", "Our DFT code, r²SCAN single point with band energies, 3 runs (20 atoms): from 7 s (45 k-points, bands at 4 k-points) to 27 s (24 k-points, bands at 67 k-points) on 16 vCPUs, summing to 53 s.", "Our DFT code, r²SCAN single point with band energies, 2 runs (20 atoms, 24 k-points): 19 s (bands at 5 k-points) and 24 s (bands at 8 k-points) on 4 vCPUs (AMD EPYC).", "Our DFT code, HSE06 single point with band energies (20 atoms, 30 k-points, bands at 4 k-points): 3.0 min on 32 vCPUs (Intel Xeon).", "Our DFT code, r²SCAN DFPT Γ-point phonons, permittivity and Born charges with their ground state (20 atoms, 50 k-points, further k-points of its own for the field's response): 1.8 min on 16 vCPUs (AMD EPYC).", "pydefect, finite-size charge corrections, 38 runs: 2 to 6 s each on 4 vCPUs, summing to 1.8 min.", "Its runs, timed or not, include those on the perfect crystal, and any on an element, but not those behind its hull of competing phases."]}}